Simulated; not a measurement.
{"formula": "Ni3Pd", "space_group": "Pm-3m", "property": "relaxed structure and formation energy", "method": {"name": "r²SCAN", "program": "dft", "known_error": "On magnetic metals in our tests, it missed measured formation enthalpies by 0.08 eV per atom and volumes by 2% on average. Its competing phases and elements may have used one too. Put on one zero, their energies agreed within 0.13 meV per atom in nine of ten, but about one magnetic run in fifty ended in another state."}, "notes": ["A learned potential took the relaxation's first steps, and DFT finished it. No distortion of lower symmetry was looked for, except any that an order of spins or orbitals brings, so the crystal may be unstable against one.", "The hull is built from a list of measured and predicted phases of these elements, in the same method. Most of those were relaxed by a learned potential and then loosely by DFT, which in a few left the potential's cell as it was.", "In our tests the cohesive energies of 22 transition metals missed by 0.4 eV per atom on average, and a compound carries its elements' errors in proportion.", "The states at the Fermi level are averaged over about 0.1 eV.", "The formation energy is relative to ferromagnetic fcc Ni and fcc Pd (ferromagnetic in r²SCAN, unlike the real metal; the moments lower it by about 10 meV per atom).", "r²SCAN can give a metal moments that are too large, or that the real one lacks, and can choose the wrong order."], "values": {"formation_energy_eV_per_atom": 0.037, "energy_above_hull_meV_per_atom": 44, "cohesive_energy_eV_per_atom": 4.48, "band_gap_eV": 0.0, "states_at_fermi_level_per_eV_per_atom": 1.24, "unenhanced_sommerfeld_coefficient_mJ_per_K2_per_mol_of_atoms": 2.92, "density_g_per_cm3": 9.99, "volume_Å3_per_atom": 11.74, "magnetic_order": "ferromagnetic", "kind_of_order_is_decided_in_this_method": true, "net_moment_μB_per_formula_unit": 2.72, "dimensions_of_bonding": 3, "is_polar": false, "nearest_neighbours_Å": {"Ni–Ni": 2.55, "Ni–Pd": 2.55}, "neighbours": {"Ni": "8 Ni at 2.55 Å and 4 Pd at 2.55 Å [cuboctahedron]", "Pd": "12 Ni at 2.55 Å [cuboctahedron]"}, "shortest_distances_of_other_pairs_Å": {"Pd–Pd": 3.61}, "lowest_mixture_of_other_formulas": [{"formula": "Ni", "share_of_atoms": 0.667}, {"formula": "NiPd3", "space_group": "P4/mmm", "share_of_atoms": 0.333, "formation_energy_eV_per_atom": -0.023, "structure_is_by_analogy": true}], "energy_above_that_mixture_meV_per_atom": 44}, "measured": ["Measured on Ni0.75Pd0.25 (alloy, Fm-3m): saturation moment per atom 0.59 μB."], "structure": {"cell": {"a": 3.608}, "sites": [["Ni", "3c", 0, 0.5, 0.5], ["Pd", "1a", 0, 0, 0]], "relaxed_in": "r²SCAN", "before_relaxation": {"source": "a calculated one from the Alexandria database", "space_group": "Pm-3m", "cell": {"a": 3.649}, "sites": [["Ni", "3c", 0, 0.5, 0.5], ["Pd", "1a", 0, 0, 0]]}}, "notes_on_the_results": {"notes": ["Another structure of this formula, one built by analogy with a form of Ni₃Pt, in space group I4/mmm, lies 3 meV per atom above the crystal, which counts as a tie, and has nearly the same volume.", "The relaxed crystal is itself among the listed phases, one built by analogy with a form of Ni₃Pt."]}, "run_times": {"relaxation_and_ground_state": ["The learned potential PET-OMat, first guess at the structure, which DFT may not use (4 atoms): 9 s on 4 vCPUs (AMD EPYC).", "r²SCAN single point, 11 runs: from 5 s (4 atoms, 256 k-points, spin-polarised) to 23 s (8 atoms, 968 k-points, spin-polarised) on 4 vCPUs (AMD EPYC), summing to 2.2 min.", "r²SCAN single point (16 atoms, 256 k-points, spin-polarised, light settings): 9 s on 16 vCPUs (AMD EPYC).", "r²SCAN relaxation (4 atoms, 864 k-points, spin-polarised, 4 steps): 7 s on 4 vCPUs (AMD EPYC).", "r²SCAN relaxation, 4 runs (spin-polarised): from 8 s (8 atoms, 432 k-points, 5 steps) to 17 s (8 atoms, 968 k-points, 5 steps) on 16 vCPUs (AMD EPYC), summing to 47 s.", "r²SCAN single point, 3 runs (4 atoms, 11×11×11 k-mesh, spin-polarised, light settings): 12 to 40 s each on 4 vCPUs (AMD EPYC), summing to 78 s.", "r²SCAN single point with band energies (4 atoms, 4,394 k-points, bands at 176 k-points, spin-polarised): 15 s on 4 vCPUs (AMD EPYC).", "Together these used 31 vCPU-minutes."]}}